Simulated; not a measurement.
{"formula": "Si3N4", "space_group": "P6_3/m", "property": "point defect", "of": {"defect": "interstitial K"}, "method": {"name": "HSE06 supercell at one k-point, with the atoms relaxed from where r²SCAN left them after a search in PBEsol, and corrected for its size, with r²SCAN's changes of energy in a larger supercell of 168 atoms", "program": "VASP 6.6.1, with our DFT code for the band gap and the permittivities, and pydefect 0.10.1 for the correction", "known_error": "This sort of defect wasn't checked systematically, but donors' levels deeper than 0.1 eV were 0.3 eV from measured ones on average, and anion vacancies' 0.5 eV; those tests had no larger supercell and no relaxation in the hybrid. This method failed a later check on impurities of many sorts, though it would have passed without the cases in Ge. It missed 11 of 52 measured levels, and we allowed at most a fifth. With each missed one put at a band edge, it was off by 17% of the gap on average, and a guess of mid-gap by 24%. That leaves out 54 more, which it hadn't settled or hadn't been run for. Of the 33 in hosts other than Ge it missed 2, and was off by 9%, against that guess's 24%."}, "notes": ["Charges from +1 to −1 were calculated, in a supercell of 84 atoms whose images lie 9.6 Å apart. There, at one mean-value k-point, away from Γ, VASP relaxed eight defect structures with PBEsol, and then, with r²SCAN, the best at each charge that the defect held. A relaxation stops, often at its first step in the second functional, once it is predicted to gain under 4 meV more in the first or 8 meV in the second, and that gain is counted. One that runs out of steps may have up to 50 meV left. The size correction (after Kumagai and Oba) uses a static permittivity of 7.7.", "Only its likeliest places were calculated, so a lower one may have been missed. Only the nearest neighbours are listed, so longer bonds may be left out.", "The remaining notes are on the crystal's structure and ground state.", "The gap in r²SCAN is typically 20 to 30% too narrow, by our tests."], "caution": "Some of these results are doubtful; see the notes after them.", "values": {"host_band_gap_eV": 5.77, "stable_charges": [1, 0], "transition_levels": [{"charges": "+1/0", "above_valence_band_eV": null, "below_conduction_band_eV": null}]}, "structure": {"cell": {"a": 7.606, "c": 2.906}, "sites": [["Si", "6h", 0.1755, 0.4061, 0.25], ["N", "2c", "1/3", "2/3", 0.25], ["N", "6h", 0.3303, 0.2991, 0.25]], "relaxed_in": "r²SCAN", "starting_structure": "a measured one from the Crystallography Open Database"}, "ground_state": {"method": "r²SCAN", "program": "our DFT code", "energy_above_hull_meV_per_atom": 0, "magnetic_order": "none"}, "notes_on_the_results": {"notes": ["VASP then relaxed the perfect cell and four of the defect's structures in HSE06, on the same lattice. The perfect cell's atoms hardly moved. The valence-band top is the perfect cell's highest level, moved by r²SCAN's step from its k-point to the true top, and the gap of 5.8 eV is HSE06's by our DFT code.", "A carrier is widely spread in the hybrid. In so small a cell its exchange with itself and the size correction then make its level too deep, so that isn't settled.", "With r²SCAN, VASP also relaxed the states that are stable or nearly so in a larger supercell, of 168 atoms whose images lie 13.2 Å apart, and corrected them likewise. That changed their energies by 0.00 eV at +1. HSE06 wasn't run in that cell, and its energies at those charges are given the same changes.", "As the Fermi level rises through the gap, the defect's charge goes from +1 to 0. (+1/0) isn't settled, and came out 5.59 eV above the valence-band top and 0.18 eV below the conduction-band bottom. No negative state was found to be stable in the gap (though the crossing (0/−1) lies only 0.29 eV inside the conduction band).", "Counting from the valence-band top, the study from r²SCAN's energies, in the same gap, has (+1/0) not settled.", "At a charge of +1, it has 9 N at 2.51 to 2.80 Å and 3 Si at 2.78 Å. At a charge of 0, with one unpaired electron, it has 9 N at 2.51 to 2.80 Å and 3 Si at 2.78 Å.", "At a charge of −1 it can rearrange, but the best such structure that was found misses being stable by 0.29 eV where it comes nearest: it has 6 N at 2.57 to 2.60 Å and 6 Si at 2.83 to 2.89 Å.", "The defect's own relaxation in HSE06 gained 0.01 eV at +1, 0.00 eV at 0 and 0.01 eV at −1. At a charge of 0 a carrier has a wide orbital, which in so small a cell gains up to 0.15 eV too much by exchange with itself, so it may be bound that much less. At a charge of 0 the hybrid started from a structure that may spread the electron too far in so polar a crystal, so its level may be deeper.", "The following capture's numbers are only for information, and aren't settled, since its level isn't. At a charge of 0 the defect can capture a hole from the valence-band top, which frees 5.59 eV. The atoms then move, by 0.2 amu^½ Å in mass-weighted distance, and give 0.20 eV to phonons, so the emission peaks at 5.40 eV. Of that relaxation, 0.18 eV is the correction for the cell's size, mostly for the ions' polarisation beyond it. The motion and its forces are only those within the cell. They relax too little within the cell for the phonons' energy to be told from noise, but by a classical estimate the band is 0.24 eV wide at half its height at 300 K. As it came, that energy is 86 meV, for a Huang–Rhys factor of 2.3, which is only for information. The two states' parabolas cross 36.9 eV up, which is the classical barrier to capture without light. Any error in HSE06's gap passes into these energies.", "These further numbers aren't settled. Another state at a charge of 0 isn't counted, since a carrier is held only weakly or loosely, and a distortion that wasn't calculated might trap it. If it is counted, then by HSE06's own states, at +1, 0 and −1, the uncounted state at a charge of 0 misses being stable by 0.07 eV. The energy of an electron in a wide orbital depends on the cell. At its one k-point, the perfect crystal's lowest empty level lies 0.34 eV above the conduction-band bottom, and the electron gains up to 0.15 eV by exchange with itself.", "HSE06 often makes so wide a gap too narrow, by a few tenths of an eV or, in the widest, by over 2 eV, so levels may lie further from one edge or both than is given, and one just inside the true gap may be missed.", "The functionals r²SCAN and HSE06 agree that this defect can turn positive (a donor level), and that it is stable at a charge of +1 and 0. A level counts here however deep it is, and needn't dope the crystal. Further charges may be stable in r²SCAN. The defect has no settled list of charges in DD-RSH-CAM. No level has a value in two of them. These results aren't independent: each hybrid starts from r²SCAN's structures and spins and tries no other charge, and r²SCAN takes HSE06's band edges.", "Across a series of dopants between the atoms in this crystal, r²SCAN, HSE06 and DD-RSH-CAM mostly agree on the trend of the levels that all three give as values. Among 9 dopants, 57 pairs of those levels have the same charges and lie at least 5% of the gap apart in some functional, and all three put 56 of these pairs in the same order. That leaves out any level that one of them doesn't settle, on which they may agree less. On whether a dopant can turn positive, negative, both or neither anywhere in the gap, they agree for 9 of the 9 whose stable charges all three give."]}, "run_times": {"this_property": ["Our DFT code, r²SCAN single point (14 atoms, 72 k-points): 5 s on 4 vCPUs (AMD EPYC).", "Our DFT code, HSE06 single point with band energies (14 atoms, 63 k-points, bands at 6 k-points): 34 s on 16 vCPUs (AMD EPYC).", "Our DFT code, r²SCAN single point with band energies (14 atoms, 160 k-points, bands at 4 k-points): 6 s on 4 vCPUs (AMD EPYC).", "Our DFT code, r²SCAN DFPT Γ-point phonons, permittivity and Born charges with their ground state (14 atoms, 72 k-points, further k-points of its own for the field's response): 18 s on 16 vCPUs (AMD EPYC).", "pydefect, finite-size charge corrections, 18 runs: 2 to 5 s each on 4 vCPUs (AMD EPYC), summing to 52 s.", "Its runs, timed or not, include those on the perfect crystal, and the semilocal search for the defect's structures."]}}